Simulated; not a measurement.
{"formula": "K2EuTa5O15", "space_group": "Pbam", "property": "Mössbauer parameters", "of": {"nucleus": "151Eu"}, "method": {"name": "r²SCAN", "program": "dft", "known_error": "In our tests its isomer shifts missed 26 measured ones by 1.3 mm/s on average, of a range of 14."}, "notes": ["The parameters are for atoms at rest. Velocities are for the γ ray of 21.54 keV. The coupling is eQVzz, for the ground level's tabulated quadrupole moment Q of +903 mb (Stone, IAEA, INDC(NDS)-0833, 2021).", "The isomer shift is against EuF₃, from the density at the nucleus by a straight line that is fitted to the measured shifts of 26 sites. It spreads the shifts of Eu(II) about half as widely again as they are measured. For Eu(III) it has held only in oxides and a fluoride. Beside Cl and Br, r²SCAN left that ion partly divalent, and its shift 4 mm/s too low. We haven't compared this nucleus's calculated couplings with measured ones.", "Spin–orbit coupling is left out, which can move the gradients at and beside Eu and Ta. In our tests it moved some heavy elements' by next to nothing, and Bi's in Bi₂Se₃ by over half.", "The gradients are those of the magnetic state, whose order, uneven filling of the orbitals or slight distortion can give a site a gradient or an asymmetry that the structure's symmetry forbids.", "The remaining notes are on the crystal's structure and ground state.", "r²SCAN puts Eu's filled 4f levels too high, which narrows the gap of a compound of divalent Eu or closes it, and its volume can be 5% too small. It also binds trivalent Eu too weakly, by about 0.6 eV for each Eu atom beyond its usual error, in our test against measurement.", "Beside the open 4f shell of trivalent Ce, Eu or Yb, the gap in r²SCAN usually opens at the 4f levels, and was 4 to 8 times too narrow in our tests on five oxides.", "r²SCAN can choose the wrong magnetic order, or give one to a crystal that really has none."], "caution": "The crystal's structure or ground state is in some doubt; see the notes after the results.", "structure": {"cell": {"a": 12.507, "b": 12.631, "c": 3.907}, "sites": [["K", "4g", 0.1651, 0.3258, 0], ["Eu", "2a", 0, 0, 0], ["Ta", "2d", 0, 0.5, 0.5], ["Ta", "4h", 0.074, 0.788, 0.5], ["Ta", "4h", 0.2139, 0.0785, 0.5], ["O", "2c", 0, 0.5, 0], ["O", "4g", 0.0809, 0.8112, 0], ["O", "4g", 0.1921, 0.0729, 0], ["O", "4h", 0.0021, 0.6557, 0.5], ["O", "4h", 0.0686, 0.1479, 0.5], ["O", "4h", 0.1168, 0.947, 0.5], ["O", "4h", 0.1594, 0.4948, 0.5], ["O", "4h", 0.2153, 0.7161, 0.5]], "relaxed_in": "r²SCAN", "starting_structure": "a measured one from the Crystallography Open Database"}, "values": {"sites": {"Eu": {"isomer_shift_mm_per_s": -1.6, "quadrupole_coupling_mm_per_s": null}}}, "ground_state": {"method": "r²SCAN", "program": "dft", "energy_above_hull_meV_per_atom": 0, "magnetic_order": "ferromagnetic", "kind_of_order_is_decided_in_this_method": false}, "notes_on_the_results": {"notes": ["At Eu the calculation gives a quadrupole coupling eQVzz of −9.64 mm/s, from Vzz = −7.67 at 51° to its shortest bond (to O) and η = 0.63, with Vzz in 10²¹ V/m².", "No quadrupole coupling is given as a value, since the f shell isn't half full, and this calculation can't be relied on for which of its orbitals are filled.", "No hyperfine field is given, since in our tests at Eu and Gd its contact part was 3 to 8 times the whole measured field.", "The remaining notes are on the crystal's structure and ground state.", "The crystal's relaxation began in space group P4/mbm with 46 atoms in the primitive cell, and didn't keep that symmetry.", "Its Eu has a moment of about 6 μB, which marks it as trivalent, or nearly so. The real trivalent ion has no moment in its ground state, since its orbital moment, which is left out here, cancels its spin. r²SCAN also puts its one empty majority-spin 4f level at or just above the Fermi level, which closes any real gap or makes it far too narrow.", "The magnetic order is undecided, since no other order was obtained on this structure."]}, "run_times": {"this_property": ["r²SCAN single point with electric field gradients (46 atoms, 144 k-points, spin-polarised): 3.9 min on 16 vCPUs (AMD EPYC)."]}}